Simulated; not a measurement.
{"formula": "Lu2MnSe4", "space_group": "Fd-3m", "property": "phonon spectrum", "method": {"name": "harmonic phonons by finite displacements in r²SCAN+rVV10", "program": "The DFT code for the forces and phonopy 4.13 for the interpolation, with our own scripts for the force constants and sums", "known_error": "In our tests of r²SCAN on magnetic insulators, mostly with a U, the highest optical frequency at Γ, without any longitudinal shift, was typically 1% from the measured one and at worst 35% (17 crystals), and the entropy, which lacks the spins' part, up to 22% too low (4)."}, "notes": ["The force constants are from frozen waves at 5 distinct wavevectors, on a superlattice that is at least 16 Å across.", "Its magnetic state has less symmetry than its space group, as has any distortion that comes with it, which can split modes, and where it makes two kinds of one named point, the softer is listed.", "The LO–TO splitting is from Born charges and ε∞ found by perturbation theory with PBEsol+U, on the crystal as relaxed in PBEsol+U, with a U of 3.9 eV on Mn, so the longitudinal modes and the highest frequency are less sure than the rest.", "The optical frequencies at Γ are without the shift of the longitudinal modes.", "The sums over the modes are given whether or not the crystal survives to each temperature, and leave out anharmonicity, thermal expansion and the spins' part.", "An instability between the calculated wavevectors could be missed, as could a weak one to a uniform strain.", "The Debye temperature is that of a Debye spectrum with the same mean frequency, and can lie far from the usual one, which rests on the sound waves.", "The dispersion's lines are in the reciprocal axes of the conventional cell, and run from Γ up to the wave that doubles the primitive cell. A point with * is interpolated, which is least sure for the lowest branches, and can make a real mode imaginary. At ζ = 0 the longitudinal modes have their shift for that direction. The moments make some equivalent directions unlike. Each line is only one of those, and its indices don't say which.", "The remaining notes are on the crystal's structure and ground state.", "Without a U, the gap in r²SCAN+rVV10 of a compound with moments on an open d shell can be several times too narrow.", "r²SCAN+rVV10 can choose the wrong magnetic order, or give one to a crystal that really has none."], "values": {"has_imaginary_modes": false, "highest_frequency_cm-1": 239, "optical_frequencies_at_gamma_cm-1": [44, 44, 44, 70, 70, 70, 70, 70, 114, 114, 114, 126, 126, 126, 128, 128, 135, 135, 135, 141, 143, 143, 143, 160, 160, 160, 161, 161, 168, 168, 168, 206, 206, 206, 209, 211, 214, 214, 214], "highest_longitudinal_frequency_at_gamma_cm-1": 238, "frequencies_at_zone_boundary_cm-1": {"L": [32, 32, 41, 49, 49, 64, 64, 73, 73, 80, 85, 92, 125, 125, 126, 130, 130, 130, 130, 131, 136, 136, 140, 148, 148, 153, 154, 154, 159, 159, 161, 161, 166, 170, 201, 207, 207, 210, 210, 218, 221, 239], "X": [39, 39, 49, 50, 60, 60, 72, 72, 72, 72, 98, 98, 115, 115, 127, 127, 128, 128, 133, 133, 137, 138, 146, 146, 148, 148, 153, 153, 154, 154, 168, 168, 174, 174, 203, 203, 207, 208, 208, 208, 233, 233]}, "dispersion_cm-1": {"(ζ, 0, 0)": {"ζ = 0": [0, 0, 0, 44, 44, 44, 70, 70, 70, 70, 70, 114, 114, 114, 127, 127, 127, 129, 129, 135, 135, 141, 143, 143, 143, 160, 160, 160, 161, 161, 162, 168, 168, 168, 206, 206, 209, 211, 214, 214, 214, 237], "ζ = 1/2*": [29, 29, 45, 45, 50, 50, 66, 68, 72, 72, 79, 112, 113, 113, 127, 127, 130, 130, 133, 138, 138, 138, 146, 146, 147, 150, 151, 151, 156, 159, 164, 167, 171, 171, 204, 207, 207, 211, 211, 213, 222, 237], "ζ = 1": [39, 39, 49, 50, 60, 60, 72, 72, 72, 72, 98, 98, 115, 115, 127, 127, 128, 128, 133, 133, 137, 138, 146, 146, 148, 148, 153, 153, 154, 154, 168, 168, 174, 174, 203, 203, 207, 208, 208, 208, 233, 233]}, "(ζ, ζ, 0)": {"ζ = 0": [0, 0, 0, 44, 44, 44, 70, 70, 70, 70, 70, 114, 114, 114, 127, 127, 127, 129, 129, 135, 135, 141, 143, 143, 143, 160, 160, 160, 161, 161, 162, 168, 168, 168, 206, 206, 209, 211, 214, 214, 214, 237], "ζ = 1/2*": [30, 42, 46, 47, 50, 62, 63, 72, 73, 77, 81, 97, 123, 125, 126, 127, 130, 131, 131, 131, 137, 137, 143, 145, 147, 150, 155, 156, 156, 160, 160, 164, 167, 172, 202, 207, 209, 210, 210, 214, 224, 236], "ζ = 1": [39, 39, 49, 50, 60, 60, 72, 72, 72, 72, 98, 98, 115, 115, 127, 127, 128, 128, 133, 133, 137, 138, 146, 146, 148, 148, 153, 153, 154, 154, 168, 168, 174, 174, 203, 203, 207, 208, 208, 208, 233, 233]}, "(ζ, ζ, ζ)": {"ζ = 0": [0, 0, 0, 44, 44, 44, 70, 70, 70, 70, 70, 114, 114, 114, 127, 127, 127, 129, 129, 135, 135, 141, 143, 143, 143, 160, 160, 160, 161, 161, 162, 168, 168, 168, 206, 206, 209, 211, 214, 214, 214, 237], "ζ = 1/4*": [21, 21, 42, 48, 48, 49, 67, 67, 71, 72, 78, 106, 119, 119, 127, 127, 129, 130, 130, 135, 136, 136, 142, 147, 147, 154, 156, 156, 158, 158, 165, 166, 166, 168, 205, 206, 206, 212, 212, 215, 218, 238], "ζ = 1/2": [32, 32, 41, 49, 49, 64, 64, 73, 73, 80, 85, 92, 125, 125, 126, 130, 130, 130, 130, 131, 136, 136, 140, 148, 148, 153, 154, 154, 159, 159, 161, 161, 166, 170, 201, 207, 207, 210, 210, 218, 221, 239]}}, "density_of_states": {"bin_width_cm-1": 20, "percent_of_modes": [0, 3, 9, 11, 4, 2, 21, 20, 10, 0, 15, 4]}, "mean_frequency_cm-1": 134, "mean_frequency_by_element_cm-1": {"Lu": 101, "Mn": 157, "Se": 145}, "debye_temperature_of_the_mean_frequency_K": 257, "widest_gap_cm-1": 27, "branch_groups": [{"branches": 34, "range_cm-1": [0, 174], "kinetic_energy_percent": {"Se": 55, "Lu": 34, "Mn": 10}}, {"branches": 8, "range_cm-1": [201, 239], "kinetic_energy_percent": {"Se": 64, "Mn": 31}}], "zero_point_energy_meV_per_atom": 24.9, "vibrational_free_energy_meV_per_atom": {"50 K": 24, "100 K": 18, "200 K": -5, "298 K": -41, "600 K": -193, "1000 K": -454}, "vibrational_entropy_J_per_K_mol_atoms": {"50 K": 5.6, "100 K": 15.3, "200 K": 29.8, "298 K": 39.1, "600 K": 56.2, "1000 K": 68.9}, "isochoric_heat_capacity_J_per_K_mol_atoms": {"50 K": 9.6, "100 K": 18.2, "200 K": 22.9, "298 K": 24.0, "600 K": 24.7, "1000 K": 24.9}, "isochoric_specific_heat_at_298_K_J_per_g_K": 0.233, "mean_on_site_force_constant_N_per_m": {"Lu": 131, "Mn": 90, "Se": 109}, "rms_displacement_along_one_axis_at_298_K_Å": {"Lu": 0.102, "Mn": 0.107, "Se": 0.1}, "rms_displacement_along_one_axis_at_0_K_Å": {"Lu": 0.036, "Mn": 0.049, "Se": 0.043}}, "structure": {"origin_choice": 2, "cell": {"a": 11.35}, "sites": [["Lu", "16c", 0, 0, 0], ["Mn", "8b", 0.375, 0.375, 0.375], ["Se", "32e", 0.2457, 0.2457, 0.2457]], "relaxed_in": "r²SCAN+rVV10", "starting_structure": "a calculated one from the Materials Project"}, "ground_state": {"method": "r²SCAN+rVV10", "program": "dft", "energy_above_hull_meV_per_atom": 9, "magnetic_order": "antiferromagnetic"}, "notes_on_the_results": {"notes": ["The zone's boundary is listed only where a wave doubles the cell. The softest mode there has 55% of its kinetic energy on Lu and 41% on Se, and moves the atoms mostly across the wavevector.", "The forces are those of its calculated antiferromagnetic order at 0 K."]}, "run_times": {"this_property": ["r²SCAN+rVV10 single point, 65 runs (spin-polarised): from 28 s (28 atoms, 32 k-points) to 2.4 min (56 atoms, 16 k-points) on 16 vCPUs (AMD EPYC), summing to 84 min.", "PBEsol+U single point (28 atoms, 18 k-points, spin-polarised): 30 s on 4 vCPUs (AMD EPYC).", "PBEsol+U single point (28 atoms, 64 k-points, spin-polarised): 16 s on 16 vCPUs (AMD EPYC).", "PBEsol+U relaxation (28 atoms, 18 k-points, spin-polarised, 4 steps): 19 s on 16 vCPUs (AMD EPYC).", "PBEsol+U single point with band energies, 2 runs (28 atoms, 64 k-points, spin-polarised): 17 s (bands at 5 k-points) and 71 s (bands at 44 k-points) on 16 vCPUs (AMD EPYC).", "PBEsol+U DFPT permittivity and Born charges with their ground state (28 atoms, 36 k-points, further k-points of its own for the field's response, spin-polarised): 3.4 min on 16 vCPUs (AMD EPYC).", "phonopy, phonon spectrum and thermal properties from given force constants (14 atoms): 4 s on 4 vCPUs (AMD EPYC).", "phonopy, phonon density of states from given force constants (14 atoms): 3 s on 4 vCPUs (AMD EPYC).", "phonopy, phonon dispersion from given force constants (14 atoms): 2 s on 4 vCPUs (AMD EPYC).", "Together these used 24 vCPU-hours."]}}